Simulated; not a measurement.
{"material": "amorphous Fe₅₃B₃₃Co₁₄", "nominal_atomic_percent": {"B": 33.0, "Co": 14.0, "Fe": 53.0}, "how_its_cells_were_made": "The learned potential PET-OMat-S 1.0 cooled 4 melts of about 100 atoms (starting temperature 2600 to 2800 K) at 71 to 76 K/ps, with its pressure corrected to DFT's, to 45% of their starting temperature, and then to 300 K in a few ps. VASP, in r²SCAN at one k-point, with collinear spin from a ferromagnetic start, then relaxed each glass's atoms and volume at 0 K. So fast a quench leaves more disorder than a real glass has, and the composition may really crystallise or unmix.", "cell": "Number 2 of 4. One cell's values scatter about the glass's.", "atoms_in_the_cell": {"B": 34, "Co": 14, "Fe": 54}, "structure": {"method": "A learned potential's quench, relaxed in r²SCAN by VASP.", "cubic_cell_side_angstrom": 9.897, "positions_angstrom": {"B": [[0.13, 6.05, 0.3], [0.63, 3.58, 4.58], [4.67, 7.63, 0.53], [5.34, 3.0, 1.0], [2.65, 5.48, 3.39], [7.36, 5.91, 9.3], [8.72, 2.53, 0.07], [8.96, 2.76, 4.54], [7.21, 0.44, 2.78], [4.95, 3.78, 8.21], [2.65, 0.75, 0.77], [3.0, 6.95, 4.52], [5.89, 6.36, 5.39], [0.49, 8.82, 3.23], [7.31, 9.29, 0.17], [3.05, 1.39, 3.91], [8.13, 2.98, 6.13], [7.4, 6.74, 7.73], [1.12, 5.26, 7.29], [4.96, 4.41, 0.02], [3.39, 4.11, 5.75], [5.71, 9.76, 3.46], [9.82, 6.49, 5.08], [9.88, 6.04, 2.07], [2.13, 8.48, 2.5], [7.53, 2.3, 8.66], [5.07, 0.58, 7.37], [2.74, 1.15, 5.62], [6.61, 0.28, 6.27], [1.86, 2.6, 8.3], [9.32, 1.34, 1.29], [4.26, 1.54, 0.82], [2.1, 8.85, 8.15], [0.31, 8.69, 7.76]], "Co": [[7.83, 6.65, 5.59], [0.97, 9.6, 9.64], [1.02, 1.5, 4.69], [8.73, 9.31, 1.54], [2.51, 3.53, 4.01], [1.15, 4.57, 9.15], [4.04, 6.57, 6.25], [2.84, 2.25, 2.08], [5.5, 5.72, 8.4], [5.71, 6.04, 0.99], [8.03, 6.46, 1.25], [9.47, 2.98, 8.03], [6.57, 6.51, 3.42], [7.01, 3.93, 9.88]], "Fe": [[3.27, 3.22, 9.74], [6.38, 7.8, 9.22], [0.64, 7.77, 1.3], [9.5, 6.61, 7.24], [4.79, 2.96, 4.47], [8.79, 1.0, 6.21], [8.73, 7.52, 3.34], [8.0, 2.62, 2.56], [1.38, 6.97, 8.84], [1.2, 6.92, 3.56], [3.33, 5.91, 0.15], [3.8, 9.82, 2.52], [3.13, 4.9, 7.74], [6.28, 8.44, 1.95], [1.26, 0.75, 7.17], [3.76, 2.35, 7.05], [5.82, 8.14, 6.76], [7.53, 4.54, 7.49], [6.28, 2.36, 6.81], [4.55, 5.38, 4.15], [6.84, 0.3, 8.28], [7.04, 1.67, 4.58], [2.38, 9.15, 4.46], [9.16, 4.31, 0.99], [7.03, 4.32, 4.85], [6.4, 4.31, 2.47], [0.48, 2.74, 2.68], [9.1, 0.56, 3.64], [7.16, 1.31, 0.76], [4.0, 4.35, 2.05], [3.2, 0.72, 8.74], [7.17, 8.96, 4.68], [1.8, 7.56, 6.43], [1.62, 4.73, 1.69], [5.25, 4.51, 6.37], [5.05, 9.65, 0.19], [3.72, 7.05, 2.39], [9.43, 4.52, 5.98], [5.4, 2.03, 9.04], [1.57, 3.16, 6.42], [8.13, 8.69, 7.09], [4.81, 8.08, 4.38], [9.01, 0.67, 8.9], [4.8, 0.64, 5.14], [8.84, 7.89, 9.3], [1.19, 0.41, 2.11], [3.85, 7.64, 8.37], [9.09, 4.95, 3.59], [3.48, 9.32, 6.64], [5.48, 1.68, 2.54], [1.01, 2.28, 0.25], [9.84, 8.72, 5.34], [2.85, 8.52, 0.55], [1.78, 5.4, 5.35]]}}, "density": {"method": "The volume that VASP's r²SCAN gave after the learned potential's quench.", "known_error": "Against 31 measured amorphous metals it was 3% high on average, and its root-mean-square error in a change was 9%.", "g_per_cm3": 7.21}}